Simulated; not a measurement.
{"formula": "La4Ir", "space_group": "Cmce", "property": "magnetic ground state among collinear orders", "method": {"name": "r²SCAN", "program": "dft", "known_error": "On metals with no moment on V to Ni or in an f shell in our tests, it told rightly whether a magnet has a net moment or is an antiferromagnet in 4 of 7, gave moments to 7 of 18 that have no magnetic order, and made weak magnets' moments several times too large. Its competing phases and elements may have used any of our builds. Put on one zero, their energies agreed within 0.13 meV per atom in nine of ten, but about one magnetic run in fifty ended in another state."}, "notes": ["The moments are spins alone, and a site's is that within a sphere whose radius is about 0.4 of its atom's shortest bond.", "A label such as La1 counts that element's sites, in the structure's order.", "The values with spin–orbit coupling rest on a further run, with no atom moved and the spins started along c. All the others leave it out.", "The polarisation is averaged over about 0.1 eV.", "r²SCAN can give a metal moments that are too large, or that the real one lacks, and can choose the wrong order."], "caution": "Some of these results are doubtful; see the notes after them.", "structure": {"cell": {"a": 8.062, "b": 13.48, "c": 6.639}, "sites": [["La", "8e", 0.25, 0.0887, 0.25], ["La", "8f", 0, 0.1711, 0.74], ["Ir", "4a", 0, 0, 0]], "relaxed_in": "r²SCAN", "starting_structure": "a calculated one from the Alexandria database"}, "values": {"magnetic_order": "ferromagnetic", "kind_of_order_is_decided_in_this_method": false, "net_moment_μB_per_formula_unit": 0.69, "magnetisation_T": 0.045, "site_moments_μB": {"La1": 0.04, "La2": 0.08}, "spin_polarisation_at_fermi_level_percent": 22, "with_spin_orbit": {"net_spin_moment_μB_per_formula_unit": 0.79}, "without_it_on_the_same_k_points": {"net_spin_moment_μB_per_formula_unit": 0.78}, "list_of_orders": [{"order": "parallel spins", "energy_meV_per_magnetic_atom": 0}, {"order": "no moments", "energy_meV_per_magnetic_atom": 27}]}, "ground_state": {"method": "r²SCAN", "program": "dft", "energy_above_hull_meV_per_atom": 55}, "notes_on_the_results": {"notes": ["A rougher run with slight opposed spins ended close enough in energy to parallel spins that those may not be the lowest, so the kind of order isn't decided.", "By their coarse meshes of k-points, the list's energies can be several meV off.", "This is the lowest state found from seven collinear starts. The list's distances and energies, per La, are from rougher runs with fewer k-points, on the structure relaxed from parallel spins. With the two compared states relaxed and with the full k-points, the best other state lies 24 meV per La higher. One rougher run, whose opposed spins are slight within the atomic spheres, ended 6.8 meV per La above parallel spins, and isn't counted among the other states. So parallel spins may lead by less or not at all."]}}